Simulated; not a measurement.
{"formula": "Ba3Sb2", "space_group": "P-3m1", "property": "Bader charges", "method": {"name": "r²SCAN+rVV10, with Bader's analysis of the density", "program": "our DFT code", "known_error": "In our tests on over 100 crystals, our DFT code's and VASP's mean charges of an element differed by 0.01 e in the median, and by about 0.3 e at most, in perchlorates, where our DFT code's match a calculation with all the electrons."}, "notes": ["A Bader charge is not an oxidation state: in a salt it's usually smaller, and in an alloy it also counts how the atoms share the space.", "Our own script averages the atoms' charges, and gives any maximum of the density on a bond between two like atoms of a non-metal or metalloid to those atoms.", "The values leave out spin–orbit coupling."], "caution": "The crystal's structure or ground state is in some doubt; see the notes after the results.", "values": {"mean_charges_e": {"Ba": 1.26, "Sb": -1.89}, "mean_basin_volumes_Å3": {"Ba": 32.6, "Sb": 61.0}}, "structure": {"cell": {"a": 5.888, "c": 7.326}, "sites": [["Ba", "1a", 0, 0, 0], ["Ba", "2d", "1/3", "2/3", 0.3028], ["Sb", "2d", "1/3", "2/3", 0.7877]], "relaxed_in": "r²SCAN+rVV10", "starting_structure": "a calculated one from the Open Quantum Materials Database"}, "ground_state": {"method": "r²SCAN+rVV10", "program": "our DFT code", "energy_above_hull_meV_per_atom": 23, "magnetic_order": "none"}, "notes_on_the_results": {"notes": ["The remaining notes are on the crystal's structure and ground state.", "The crystal lies 23 meV per atom above another structure of this formula, one from our own calculations in space group Pnma.", "In r²SCAN+rVV10, a gap as narrow as this crystal's is often half the real one, or less."]}, "run_times": {"this_property": ["Our DFT code, r²SCAN+rVV10 single point with Bader charges (5 atoms, 240 k-points): 14 s on 4 vCPUs (AMD EPYC)."]}}